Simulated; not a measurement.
{"series": "The Ga–Pt system: Hall coefficients", "what_changes": "the structure, and the share of Pt where the formulas differ", "about": "These values are gathered from the members' own records, and the series may have further members that aren't given here. A pair of members is compared in the methods that have both. The methods disagree on it if two put it in opposite orders, each by more than any stated margin, and it's otherwise too close to tell if one is within that margin. Signs are counted likewise. A percentage is null where the mean size is within the margin. Agreement between methods doesn't show that they're right.", "quantities": [{"quantity": "the mean weak-field Hall coefficient at 295 K, for equal mean free paths, in 1e-10 m³/C", "methods_and_checks": ["Plane-wave PAW DFT, on perfect crystals at zero pressure, some of which may really be disordered, or stable only at another pressure or temperature. The main method is r²SCAN. Every method takes the main one's 0 K lattice. The transport is semiclassical, and the scattering isn't calculated: all states are assumed to have equal paths. The mean is a third of the Hall tensor's trace, and is negative for electrons. Our Hall coefficients missed their lab check, which was fixed beforehand for equal paths. In 15 nonmagnetic compounds at room temperature, two of them silicides and none an aluminide, the main method's differed from the measured ones by a median 59%, with one sign wrong, and 5 of 14 elements' signs were wrong too. For equal times the compounds' differed by 57%, with no sign wrong. With the phonons' own scattering they differed by 39%, with no sign wrong, in the 14 that gave a value. Most of the measurements are of films or were read off figures, and three doubtful ones were left out. Other studies of three of our worst misses, which we looked for only afterwards, differ from those used by up to tenfold and lie nearer to ours, so these figures may overstate our errors up to twofold."], "members": [{"member": "Pt3Ga7 (Im-3m)", "note": "In HSE06 the program warned of a possible lower state, with a gap or unpaired spins, though true metals can get that warning too. None was searched for. For a field along at least one axis, the Hall coefficient's sign depends on the scattering.", "r²SCAN": 2.63, "PBEsol": 2.76, "LAK": 2.66, "HSE06": 2.6, "r²SCAN with spin–orbit coupling": 2.56}, {"member": "PtGa2 (Fm-3m)", "note": "In HSE06 the program warned of a possible lower state, with a gap or unpaired spins, though true metals can get that warning too. None was searched for.", "r²SCAN": 0.527, "PBEsol": 0.512, "LAK": 0.537, "HSE06": 0.533, "r²SCAN with spin–orbit coupling": 0.563}, {"member": "Pt2Ga3 (P-3m1)", "r²SCAN": 4.5, "PBEsol": 6.9, "LAK": 4.18, "HSE06": 3.76, "r²SCAN with spin–orbit coupling": 4.83}, {"member": "PtGa (P2_13)", "r²SCAN": 12.5, "PBEsol": 12.4, "LAK": 13.7, "HSE06": 13.2, "r²SCAN with spin–orbit coupling": 12.4}, {"member": "Pt5Ga3 (Cmmm)", "note": "Its lattice has imaginary harmonic phonons at 295 K in r²SCAN, of up to 2.9i meV. Whether the real crystal keeps this structure wasn't calculated. In r²SCAN the program warned that its phonons hadn't converged with their meshes. In r²SCAN its ρλ differs 3-fold between directions, so a polycrystal's Hall coefficient can lie far from this mean.", "r²SCAN": -2.85, "PBEsol": -2.9, "LAK": -2.97, "HSE06": -2.78, "r²SCAN with spin–orbit coupling": -2.88}, {"member": "Pt2Ga (Pmma)", "r²SCAN": -11.5, "PBEsol": -12.6, "LAK": -10.0, "HSE06": -8.95, "r²SCAN with spin–orbit coupling": 6.15}, {"member": "Pt3Ga (I4/mcm)", "note": "In HSE06 the program warned of a possible lower state, with a gap or unpaired spins, though true metals can get that warning too. None was searched for. Its lattice has imaginary harmonic phonons at 295 K in r²SCAN, of up to 3.4i meV. Whether the real crystal keeps this structure wasn't calculated. The mean Hall coefficient's sign depends on the scattering: r²SCAN's for equal paths is the opposite of that for equal times, and so may be wrong.", "r²SCAN": -0.714, "PBEsol": -0.741, "LAK": -0.479, "HSE06": -0.654, "r²SCAN with spin–orbit coupling": -0.494}, {"member": "Pt3Ga (P4/mbm)", "note": "In HSE06 the program warned of a possible lower state, with a gap or unpaired spins, though true metals can get that warning too. None was searched for. The mean Hall coefficient's sign depends on the scattering: r²SCAN's for equal paths is the opposite of that for equal times, and so may be wrong. In r²SCAN its bands' parts of the mean Hall coefficient for equal paths nearly cancel, so unequal scattering could change even its sign.", "r²SCAN": -1.49, "PBEsol": -1.78, "LAK": -1.14, "HSE06": -1.24, "r²SCAN with spin–orbit coupling": -0.195}, {"member": "Pt3Ga (Pm-3m)", "note": "Its lattice has imaginary harmonic phonons at 295 K in r²SCAN, PBEsol and RPBE, of up to 5.1i meV. Whether the real crystal keeps this structure wasn't calculated. In PBEsol the program warned that its phonons hadn't converged with their meshes.", "r²SCAN": 2.24, "PBEsol": 2.01, "LAK": 2.35, "HSE06": 2.01, "r²SCAN with spin–orbit coupling": 1.57}], "agreement": {"margin": 0.05, "all methods": {"on_each_member's_sign": {"agree": 8, "disagree": 1}, "on_each_pair's_order": {"agree": 28, "disagree": 8}}, "PBEsol against r²SCAN": {"on_each_member's_sign": {"agree": 9, "disagree": 0}, "on_each_pair's_order": {"agree": 36, "disagree": 0}, "mean_difference": 0.0798, "mean_absolute_difference_as_percent_of_the_mean_size": 11.1, "mean_absolute_difference_in_changes_between_members_as_percent_of_their_mean_size": 12.2}, "LAK against r²SCAN": {"on_each_member's_sign": {"agree": 9, "disagree": 0}, "on_each_pair's_order": {"agree": 36, "disagree": 0}, "mean_difference": 0.333, "mean_absolute_difference_as_percent_of_the_mean_size": 9.9, "mean_absolute_difference_in_changes_between_members_as_percent_of_their_mean_size": 9.4}, "HSE06 against r²SCAN": {"on_each_member's_sign": {"agree": 9, "disagree": 0}, "on_each_pair's_order": {"agree": 36, "disagree": 0}, "mean_difference": 0.293, "mean_absolute_difference_as_percent_of_the_mean_size": 11.9, "mean_absolute_difference_in_changes_between_members_as_percent_of_their_mean_size": 12.8}, "r²SCAN with spin–orbit coupling against r²SCAN": {"on_each_member's_sign": {"agree": 8, "disagree": 1}, "on_each_pair's_order": {"agree": 28, "disagree": 8}, "mean_difference": 2.07, "mean_absolute_difference_as_percent_of_the_mean_size": 52.4, "mean_absolute_difference_in_changes_between_members_as_percent_of_their_mean_size": 60.7}}}, {"quantity": "the mean weak-field Hall coefficient at 295 K, for equal relaxation times, in 1e-10 m³/C", "methods_and_checks": ["Plane-wave PAW DFT, on perfect crystals at zero pressure, some of which may really be disordered, or stable only at another pressure or temperature. The main method is r²SCAN. Every method takes the main one's 0 K lattice. The transport is semiclassical, and the scattering isn't calculated: all states are assumed to have equal times. The mean is a third of the Hall tensor's trace, and is negative for electrons. Our Hall coefficients missed their lab check, which was fixed beforehand for equal paths. In 15 nonmagnetic compounds at room temperature, two of them silicides and none an aluminide, the main method's differed from the measured ones by a median 59%, with one sign wrong, and 5 of 14 elements' signs were wrong too. For equal times the compounds' differed by 57%, with no sign wrong. With the phonons' own scattering they differed by 39%, with no sign wrong, in the 14 that gave a value. Most of the measurements are of films or were read off figures, and three doubtful ones were left out. Other studies of three of our worst misses, which we looked for only afterwards, differ from those used by up to tenfold and lie nearer to ours, so these figures may overstate our errors up to twofold."], "members": [{"member": "Pt3Ga7 (Im-3m)", "note": "In HSE06 the program warned of a possible lower state, with a gap or unpaired spins, though true metals can get that warning too. None was searched for. For a field along at least one axis, the Hall coefficient's sign depends on the scattering.", "r²SCAN": -0.05, "PBEsol": 0.387, "LAK": 0.291, "HSE06": -0.24, "r²SCAN with spin–orbit coupling": 0.529}, {"member": "PtGa2 (Fm-3m)", "note": "In HSE06 the program warned of a possible lower state, with a gap or unpaired spins, though true metals can get that warning too. None was searched for.", "r²SCAN": 1.22, "PBEsol": 1.28, "LAK": 1.18, "HSE06": 1.15, "r²SCAN with spin–orbit coupling": 1.04}, {"member": "Pt2Ga3 (P-3m1)", "r²SCAN": 5.02, "PBEsol": 5.96, "LAK": 4.68, "HSE06": 4.62, "r²SCAN with spin–orbit coupling": 4.57}, {"member": "PtGa (P2_13)", "r²SCAN": 7.5, "PBEsol": 8.23, "LAK": 7.01, "HSE06": 7.0, "r²SCAN with spin–orbit coupling": 6.06}, {"member": "Pt5Ga3 (Cmmm)", "note": "Its lattice has imaginary harmonic phonons at 295 K in r²SCAN, of up to 2.9i meV. Whether the real crystal keeps this structure wasn't calculated. In r²SCAN the program warned that its phonons hadn't converged with their meshes. In r²SCAN its ρλ differs 3-fold between directions, so a polycrystal's Hall coefficient can lie far from this mean.", "r²SCAN": -1.1, "PBEsol": -1.15, "LAK": -1.18, "HSE06": -1.1, "r²SCAN with spin–orbit coupling": -1.1}, {"member": "Pt2Ga (Pmma)", "r²SCAN": -18.1, "PBEsol": -17.1, "LAK": -17.5, "HSE06": -22.6, "r²SCAN with spin–orbit coupling": -12.2}, {"member": "Pt3Ga (I4/mcm)", "note": "In HSE06 the program warned of a possible lower state, with a gap or unpaired spins, though true metals can get that warning too. None was searched for. Its lattice has imaginary harmonic phonons at 295 K in r²SCAN, of up to 3.4i meV. Whether the real crystal keeps this structure wasn't calculated. The mean Hall coefficient's sign depends on the scattering: r²SCAN's for equal paths is the opposite of that for equal times, and so may be wrong.", "r²SCAN": 0.42, "PBEsol": 0.263, "LAK": 0.729, "HSE06": 0.513, "r²SCAN with spin–orbit coupling": 0.651}, {"member": "Pt3Ga (P4/mbm)", "note": "In HSE06 the program warned of a possible lower state, with a gap or unpaired spins, though true metals can get that warning too. None was searched for. The mean Hall coefficient's sign depends on the scattering: r²SCAN's for equal paths is the opposite of that for equal times, and so may be wrong. In r²SCAN its bands' parts of the mean Hall coefficient for equal paths nearly cancel, so unequal scattering could change even its sign.", "r²SCAN": 1.47, "PBEsol": 1.04, "LAK": 1.76, "HSE06": 1.47, "r²SCAN with spin–orbit coupling": 3.53}, {"member": "Pt3Ga (Pm-3m)", "note": "Its lattice has imaginary harmonic phonons at 295 K in r²SCAN, PBEsol and RPBE, of up to 5.1i meV. Whether the real crystal keeps this structure wasn't calculated. In PBEsol the program warned that its phonons hadn't converged with their meshes.", "r²SCAN": 0.924, "PBEsol": 0.148, "LAK": 1.42, "HSE06": 1.1, "r²SCAN with spin–orbit coupling": 0.439}], "agreement": {"margin": 0.05, "all methods": {"on_each_member's_sign": {"agree": 8, "disagree": 1}, "on_each_pair's_order": {"agree": 31, "disagree": 5}}, "PBEsol against r²SCAN": {"on_each_member's_sign": {"agree": 8, "disagree": 0, "too_close_to_tell": 1}, "on_each_pair's_order": {"agree": 32, "disagree": 4}, "mean_difference": 0.195, "mean_absolute_difference_as_percent_of_the_mean_size": 12.8, "mean_absolute_difference_in_changes_between_members_as_percent_of_their_mean_size": 10.8}, "LAK against r²SCAN": {"on_each_member's_sign": {"agree": 8, "disagree": 0, "too_close_to_tell": 1}, "on_each_pair's_order": {"agree": 35, "disagree": 1}, "mean_difference": 0.121, "mean_absolute_difference_as_percent_of_the_mean_size": 8.3, "mean_absolute_difference_in_changes_between_members_as_percent_of_their_mean_size": 6.5}, "HSE06 against r²SCAN": {"on_each_member's_sign": {"agree": 8, "disagree": 0, "too_close_to_tell": 1}, "on_each_pair's_order": {"agree": 35, "disagree": 0, "too_close_to_tell": 1}, "mean_difference": -0.599, "mean_absolute_difference_as_percent_of_the_mean_size": 16.6, "mean_absolute_difference_in_changes_between_members_as_percent_of_their_mean_size": 17.2}, "r²SCAN with spin–orbit coupling against r²SCAN": {"on_each_member's_sign": {"agree": 8, "disagree": 0, "too_close_to_tell": 1}, "on_each_pair's_order": {"agree": 34, "disagree": 2}, "mean_difference": 0.691, "mean_absolute_difference_as_percent_of_the_mean_size": 31.6, "mean_absolute_difference_in_changes_between_members_as_percent_of_their_mean_size": 31.7}}}, {"quantity": "the transverse magnetoresistance at 295 K, in 10 T and for a path of 10 nm, in %", "methods_and_checks": ["Plane-wave PAW DFT, on perfect crystals at zero pressure, some of which may really be disordered, or stable only at another pressure or temperature. The main method is r²SCAN. Every method takes the main one's 0 K lattice. The transport is semiclassical, and the scattering isn't calculated: all states are assumed to have equal paths. It's a mean over three axes at right angles, and has no lab check."], "members": [{"member": "Pt3Ga7 (Im-3m)", "note": "In HSE06 the program warned of a possible lower state, with a gap or unpaired spins, though true metals can get that warning too. None was searched for.", "r²SCAN": 3.9, "PBEsol": 4.0, "LAK": 3.9, "HSE06": 3.8, "r²SCAN with spin–orbit coupling": 3.4}, {"member": "PtGa2 (Fm-3m)", "note": "In HSE06 the program warned of a possible lower state, with a gap or unpaired spins, though true metals can get that warning too. None was searched for.", "r²SCAN": 0.42, "PBEsol": 0.45, "LAK": 0.4, "HSE06": 0.42, "r²SCAN with spin–orbit coupling": 0.25}, {"member": "Pt2Ga3 (P-3m1)", "r²SCAN": 0.93, "PBEsol": 1.5, "LAK": 0.62, "HSE06": 0.72, "r²SCAN with spin–orbit coupling": 0.81}, {"member": "PtGa (P2_13)", "r²SCAN": 1.7, "PBEsol": 1.7, "LAK": 1.8, "HSE06": 1.7, "r²SCAN with spin–orbit coupling": 2.2}, {"member": "Pt5Ga3 (Cmmm)", "note": "Its lattice has imaginary harmonic phonons at 295 K in r²SCAN, of up to 2.9i meV. Whether the real crystal keeps this structure wasn't calculated. In r²SCAN the program warned that its phonons hadn't converged with their meshes.", "r²SCAN": 1.1, "PBEsol": 1.1, "LAK": 1.1, "HSE06": 1.1, "r²SCAN with spin–orbit coupling": 0.98}, {"member": "Pt2Ga (Pmma)", "r²SCAN": 2.6, "PBEsol": 2.6, "LAK": 2.7, "HSE06": 2.7, "r²SCAN with spin–orbit coupling": 3.6}, {"member": "Pt3Ga (I4/mcm)", "note": "In HSE06 the program warned of a possible lower state, with a gap or unpaired spins, though true metals can get that warning too. None was searched for. Its lattice has imaginary harmonic phonons at 295 K in r²SCAN, of up to 3.4i meV. Whether the real crystal keeps this structure wasn't calculated.", "r²SCAN": 1.4, "PBEsol": 1.3, "LAK": 1.5, "HSE06": 1.4, "r²SCAN with spin–orbit coupling": 0.74}, {"member": "Pt3Ga (P4/mbm)", "note": "In HSE06 the program warned of a possible lower state, with a gap or unpaired spins, though true metals can get that warning too. None was searched for.", "r²SCAN": 2.1, "PBEsol": 2.0, "LAK": 2.3, "HSE06": 2.2, "r²SCAN with spin–orbit coupling": 1.9}, {"member": "Pt3Ga (Pm-3m)", "note": "Its lattice has imaginary harmonic phonons at 295 K in r²SCAN, PBEsol and RPBE, of up to 5.1i meV. Whether the real crystal keeps this structure wasn't calculated. In PBEsol the program warned that its phonons hadn't converged with their meshes.", "r²SCAN": 0.85, "PBEsol": 1.0, "LAK": 0.8, "HSE06": 0.71, "r²SCAN with spin–orbit coupling": 0.55}], "agreement": {"margin": 0.01, "all methods": {"on_each_member's_sign": {"agree": 9, "disagree": 0}, "on_each_pair's_order": {"agree": 30, "disagree": 6}}, "PBEsol against r²SCAN": {"on_each_member's_sign": {"agree": 9, "disagree": 0}, "on_each_pair's_order": {"agree": 34, "disagree": 2}, "mean_difference": 0.0722, "mean_absolute_difference_as_percent_of_the_mean_size": 7.0, "mean_absolute_difference_in_changes_between_members_as_percent_of_their_mean_size": 16.6}, "LAK against r²SCAN": {"on_each_member's_sign": {"agree": 9, "disagree": 0}, "on_each_pair's_order": {"agree": 35, "disagree": 1}, "mean_difference": 0.0133, "mean_absolute_difference_as_percent_of_the_mean_size": 5.9, "mean_absolute_difference_in_changes_between_members_as_percent_of_their_mean_size": 12.8}, "HSE06 against r²SCAN": {"on_each_member's_sign": {"agree": 9, "disagree": 0}, "on_each_pair's_order": {"agree": 35, "disagree": 0, "too_close_to_tell": 1}, "mean_difference": -0.0278, "mean_absolute_difference_as_percent_of_the_mean_size": 4.3, "mean_absolute_difference_in_changes_between_members_as_percent_of_their_mean_size": 9.8}, "r²SCAN with spin–orbit coupling against r²SCAN": {"on_each_member's_sign": {"agree": 9, "disagree": 0}, "on_each_pair's_order": {"agree": 32, "disagree": 4}, "mean_difference": -0.0633, "mean_absolute_difference_as_percent_of_the_mean_size": 23.8, "mean_absolute_difference_in_changes_between_members_as_percent_of_their_mean_size": 45.6}}}, {"quantity": "the mean weak-field Hall coefficient at 295 K, for the phonons' own scattering, in 1e-10 m³/C", "methods_and_checks": ["Plane-wave PAW DFT, on perfect crystals at zero pressure, some of which may really be disordered, or stable only at another pressure or temperature. The main method is r²SCAN. The linearised Boltzmann equation was solved at 295 K, at each functional's own 0 K lattice and without spin–orbit coupling, with harmonic phonons and their couplings from density-functional perturbation theory. It leaves out thermal expansion, anharmonicity, defects and all other scattering. The mean is a third of the Hall tensor's trace, and is negative for electrons. Our Hall coefficients missed their lab check, which was fixed beforehand for equal paths. In 15 nonmagnetic compounds at room temperature, two of them silicides and none an aluminide, the main method's differed from the measured ones by a median 59%, with one sign wrong, and 5 of 14 elements' signs were wrong too. For equal times the compounds' differed by 57%, with no sign wrong. With the phonons' own scattering they differed by 39%, with no sign wrong, in the 14 that gave a value. Most of the measurements are of films or were read off figures, and three doubtful ones were left out. Other studies of three of our worst misses, which we looked for only afterwards, differ from those used by up to tenfold and lie nearer to ours, so these figures may overstate our errors up to twofold."], "members": [{"member": "PtGa2 (Fm-3m)", "note": "In HSE06 the program warned of a possible lower state, with a gap or unpaired spins, though true metals can get that warning too. None was searched for.", "r²SCAN": 1.56, "PBEsol": 1.64, "RPBE": 1.61}, {"member": "Pt2Ga3 (P-3m1)", "r²SCAN": 5.37}, {"member": "PtGa (P2_13)", "r²SCAN": 3.88}, {"member": "Pt5Ga3 (Cmmm)", "note": "Its lattice has imaginary harmonic phonons at 295 K in r²SCAN, of up to 2.9i meV. Whether the real crystal keeps this structure wasn't calculated. In r²SCAN the program warned that its phonons hadn't converged with their meshes. In r²SCAN its ρλ differs 3-fold between directions, so a polycrystal's Hall coefficient can lie far from this mean. There's no value in r²SCAN."}, {"member": "Pt3Ga (I4/mcm)", "note": "In HSE06 the program warned of a possible lower state, with a gap or unpaired spins, though true metals can get that warning too. None was searched for. Its lattice has imaginary harmonic phonons at 295 K in r²SCAN, of up to 3.4i meV. Whether the real crystal keeps this structure wasn't calculated. There's no value in r²SCAN."}, {"member": "Pt3Ga (Pm-3m)", "note": "Its lattice has imaginary harmonic phonons at 295 K in r²SCAN, PBEsol and RPBE, of up to 5.1i meV. Whether the real crystal keeps this structure wasn't calculated. In PBEsol the program warned that its phonons hadn't converged with their meshes. There's no value in r²SCAN, PBEsol and RPBE."}]}]}